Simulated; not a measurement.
{"formula": "Ba5PdAg2O", "space_group": "Cmc2_1", "property": "orbital make-up of the electronic states", "method": {"name": "r²SCAN, with Löwdin's projections of the states", "program": "our DFT code", "known_error": "In our tests on 61 crystals, our DFT code and VASP agreed within 0.05 eV on a centre and 1 point on a share nine times in ten, but another choice of orbitals often changes a share by 10 to 60% of itself, and typically moves a centre by 0.1 eV, or by 0.3 for an early metal's d and 0.7 for a metal's p."}, "notes": ["Our DFT code projects the states on free atoms' orbitals, made orthogonal by Löwdin's method, and our own script averages over energy, so counts and shares are approximate.", "A shell's centre is the mean energy of the middle 80% of its filled states, over all its element's atoms, and its marks are the means around their 10% and 90% points. Its count includes its share of the bonds, so a formally empty shell has one too.", "What a shell has below the lowest energy that is counted, as in the 2s bands of N, O and F, is left out, so its count can be short.", "Energies are from the Fermi level, and states are counted down to −12 eV, or −17 for Ba 5p. A shell may have gaps between its marks, so its centre is a mean and needn't be a level. Weight in a distant band can pull a mark far out, and the centre too.", "Densities of states are of both spins, and are converged to about 5%, except beside narrow peaks and in dips. Those at the Fermi level are averaged over about 0.1 eV, so beside a steep edge they take in its tail.", "The rest of the states lies in shells that aren't named, such as most elements' outer s, or in no orbital, as between the atoms. Most metals' empty p shells aren't projected on, so their neighbours' counts and shares take in part of that weight.", "The empty d shell of Ba is projected on for the shares, and not for the counts.", "The d shell of Ba is wide enough to take in part of the neighbours' states, so its weight at the Fermi level can be too high.", "These states are calculated without spin–orbit coupling, which would split Ba 5p."], "structure": {"cell": {"a": 4.586, "b": 20.247, "c": 14.324}, "sites": [["Ba", "4a", 0, 0.0047, 0], ["Ba", "4a", 0, 0.1574, 0.2509], ["Ba", "4a", 0, 0.174, 0.6161], ["Ba", "4a", 0, 0.2055, 0.9181], ["Ba", "4a", 0, 0.4671, 0.2272], ["Pd", "4a", 0, 0.3098, 0.2717], ["Ag", "4a", 0, 0.3713, 0.5707], ["Ag", "4a", 0, 0.3844, 0.9203], ["O", "4a", 0, 0.0501, 0.6486]], "relaxed_in": "r²SCAN", "starting_structure": "a calculated one from the Alexandria database"}, "values": {"filled_shells": {"Ba 5p": {"electrons_per_atom": 5.9, "centre_eV": -14.2, "lower_mark_eV": -14.5, "upper_mark_eV": -13.7}, "Pd 4d": {"electrons_per_atom": 9.7, "centre_eV": -2.9, "lower_mark_eV": -3.1, "upper_mark_eV": -2.8}, "Ag 4d": {"electrons_per_atom": 9.9, "centre_eV": -4.85, "lower_mark_eV": -4.9, "upper_mark_eV": -4.8}, "O 2p": {"electrons_per_atom": 5.3, "centre_eV": -3.67, "lower_mark_eV": -4.0, "upper_mark_eV": -3.3}}, "states_at_the_fermi_level_per_eV_per_atom": 0.48, "mean_states_per_eV_per_atom_in_ranges_from_the_fermi_level": {"−1.5 to 0 eV": 0.3, "−0.3 to 0 eV": 0.52, "0 to 0.3 eV": 0.55, "0 to 1.5 eV": 0.99}, "shares_at_the_fermi_level_percent": {"Ba 5d": 64, "O 2p": 1, "Pd 4d": 1, "Ag 4d": 1, "the rest": 34}, "states_at_the_fermi_level_per_eV_per_atom_of_its_element": {"Ba 5d": 0.55, "Pd 4d": 0.038, "Ag 4d": 0.013, "O 2p": 0.048}}, "ground_state": {"method": "r²SCAN", "program": "our DFT code", "energy_above_hull_meV_per_atom": 48, "magnetic_order": "none"}, "notes_on_the_results": {"notes": ["Within 1.5 eV of the Fermi level the density of states, per eV and atom and averaged over about 0.1 eV, is highest (1.52) at +1.45 eV. Unaveraged, it is under 0.002, as in a gap or a very light band, from about −1.58 to −0.98 eV."]}, "run_times": {"this_property": ["Our DFT code, r²SCAN single point with density of states, 2 runs (18 atoms, 192 k-points, 1,125-point k-mesh for the density of states): 3.5 to 5.1 min each on 16 vCPUs (AMD EPYC).", "Of these, the runs added for the analysis of the shells (methods run: r²SCAN) used 82 vCPU-minutes.", "Of these, the runs added for the analysis of the Fermi level (methods run: r²SCAN) used 55 vCPU-minutes.", "A calculation may also rest on runs that weren't added for it."]}}